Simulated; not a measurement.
{"formula": "Er12Re5C15", "space_group": "P-62m", "property": "Bader charges", "method": {"name": "r²SCAN, with Bader's analysis of the density", "program": "our DFT code", "known_error": "In our tests on ten compounds of lanthanides with 4f in the core, our DFT code's charge on the lanthanide was 0.03 to 0.08 e higher than VASP's, and no other element's differed by more."}, "notes": ["Sites are numbered by element in the order of the structure's list, and are given only where an element's atoms differ by 0.05 e or more.", "A Bader charge is not an oxidation state: in a salt it's usually smaller, and in an alloy it also counts how the atoms share the space.", "Our own script averages the atoms' charges, and gives any maximum of the density on a bond between two like atoms of a non-metal or metalloid to those atoms.", "Electrons between the atoms, as in an electride, count as an atom's unless the density has a maximum there.", "The values leave out spin–orbit coupling.", "The remaining notes are on the crystal's structure and ground state.", "Er is calculated as trivalent, with its 4f electrons held in the core, so their moment and levels are left out. Its PAW file is pslibrary's, regenerated with an added f projector that was set by agreement with VASP.", "The ground state's values with spin–orbit coupling are our DFT code's without it, plus the changes that VASP finds in r²SCAN, since our DFT code can't add it with our PAW files that hold 4f electrons in the core."], "caution": "The crystal's structure or ground state is in some doubt; see the notes after the results.", "values": {"mean_charges_e": {"Er": 1.75, "Re": 0.25, "C": -1.48}, "charges_of_unlike_sites_e": {"Er1": 1.73, "Er2": 1.86, "Er3": 1.71, "Re1": 0.4, "Re2": 0.15, "C1": -1.72, "C2": -1.13, "C3": -1.17, "C4": -1.71}, "mean_basin_volumes_Å3": {"Er": 14.8, "Re": 20.7, "C": 14.0}}, "structure": {"cell": {"a": 10.626, "c": 5.017}, "sites": [["Er", "3f", 0.2061, 0, 0], ["Er", "3f", 0.5724, 0, 0], ["Er", "6k", 0.1865, 0.4558, 0.5], ["Re", "2c", "1/3", "2/3", 0], ["Re", "3g", 0.8461, 0, 0.5], ["C", "3g", 0.215, 0, 0.5], ["C", "3g", 0.5384, 0, 0.5], ["C", "3g", 0.6657, 0, 0.5], ["C", "6j", 0.1896, 0.4678, 0]], "relaxed_in": "r²SCAN", "starting_structure": "a calculated one from the Materials Project"}, "ground_state": {"method": "r²SCAN", "program": "our DFT code", "energy_above_hull_meV_per_atom": 31, "magnetic_order_without_4f_moments": "ferromagnetic", "kind_of_order_is_decided_in_this_method": false}, "notes_on_the_results": {"notes": ["The remaining notes are on the crystal's structure and ground state.", "The magnetic order is undecided, since no order with opposed spins was tried. DFT often gives a metal weak moments, outside its 4f shells, that the real one lacks, so this one's may not be real. In the real crystal, ordered 4f spins can induce such weak moments, and set their order."]}, "run_times": {"this_property": ["Our DFT code, r²SCAN single point with Bader charges (32 atoms, 250 k-points, spin-polarised): 2.2 min on 16 vCPUs (AMD EPYC)."]}}